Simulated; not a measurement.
{"formula": "K2Pd3NpS6", "space_group": "Fmmm", "property": "magnetic ground state among collinear orders", "method": {"name": "r²SCAN", "program": "dft", "known_error": "On compounds of Ce, Yb and the actinides in our tests, it told rightly whether a magnet has a net moment or is an antiferromagnet in 29 of 41, and gave moments to 30 of 43 that have no magnetic order."}, "notes": ["The moments are spins alone, and a site's is that within a sphere whose radius is about 0.4 of its atom's shortest bond.", "A label such as S1 counts that element's sites, in the structure's order.", "The values with spin–orbit coupling rest on a further run, with no atom moved and the spins started along c. All the others leave it out. A small change in an actinide's spin doesn't show that the coupling matters little.", "A partly filled 5f shell has several states in r²SCAN, and a calculation can end in one that is up to 0.1 eV per atom above the lowest, with another gap and another ranking of the magnetic orders.", "The moments on neptunium are the spins alone, without the orbital moment, which opposes the spin and is usually as large or larger. The real moments on neptunium, and their order, may be quite different, or they may vanish.", "r²SCAN puts the filled 5f levels of neptunium too high and the empty ones too low, so the real gap may be much wider than r²SCAN's."], "caution": "Some of these results are doubtful; see the notes after them.", "values": {"magnetic_order": "antiferromagnetic", "kind_of_order_is_decided_in_this_method": true, "net_moment_μB_per_formula_unit": 0.0, "site_moments_μB": {"Np": [2.87, -2.87], "S1": [0.03, -0.03], "S2": [0.04, -0.04]}, "with_spin_orbit": {"sizes_of_spin_moments_μB": {"Np": 2.7}}, "without_it_on_the_same_k_points": {"sizes_of_spin_moments_μB": {"Np": 2.87}}, "list_of_orders": [{"order": "the ground state's order (spins opposed in all of the Np–Np pairs at 5.52 Å, all at 5.78 Å and all at 7.55 Å)", "energy_meV_per_magnetic_atom": -8.2}, {"order": "spins opposed in all of the Np–Np pairs at 5.52 Å, all at 5.78 Å and none at 7.55 Å", "energy_meV_per_magnetic_atom": -8.1}, {"order": "spins opposed in half of the Np–Np pairs at 5.52 Å, all at 5.78 Å and half at 7.55 Å", "energy_meV_per_magnetic_atom": -6.7}, {"order": "spins opposed in none of the Np–Np pairs at 5.52 Å, all at 5.78 Å and all at 7.55 Å", "energy_meV_per_magnetic_atom": -5.3}, {"order": "parallel spins", "energy_meV_per_magnetic_atom": 0}]}, "structure": {"cell": {"a": 9.733, "b": 14.165, "c": 16.772}, "sites": [["K", "8f", 0.25, 0.25, 0.25], ["K", "8h", 0, 0.2071, 0], ["Pd", "8g", 0.3281, 0, 0], ["Pd", "16n", 0.1619, 0, 0.1562], ["Np", "8i", 0, 0, 0.3277], ["S", "16m", 0, 0.1155, 0.1961], ["S", "32p", 0.1881, 0.1136, 0.3986]], "relaxed_in": "r²SCAN", "starting_structure": "a guess, made by putting other elements into another crystal's structure, and relaxing or resizing it with learned potentials"}, "ground_state": {"method": "r²SCAN", "program": "dft", "energy_above_hull_meV_per_atom": 0}, "notes_on_the_results": {"notes": ["By their coarse meshes of k-points, the list's energies can be several meV off.", "Spins are opposed in all of the Np–Np pairs at 5.52 Å and in all at 5.78 Å. The spins form alternating (001) layers, 2.6 to 5.8 Å apart.", "This is the lowest state found from 11 collinear starts. The list's distances and energies, per Np, are from rougher runs with fewer k-points, on the structure relaxed from parallel spins. With the full k-points, and relaxed only where that promised a gain, this state lies 8.2 meV per Np below parallel spins. Relaxing this order promised next to no gain, so its structure is the one to which the parallel start relaxed. The list leaves out further states, from −5.2 up."]}}